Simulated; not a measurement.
{"series": "Defects between the atoms in Ge, at a charge of −1, as scatterers of heat", "what_changes": "the guest", "about": "These values are gathered from the members' own records, and the series may have further members that aren't given here. A pair of members is compared in the methods that have both. The methods disagree on it if two put it in opposite orders, each by more than any stated margin, and it's otherwise too close to tell if one is within that margin. Signs are counted likewise. A percentage is null where the mean size is within the margin. Agreement between methods doesn't show that they're right.", "quantities": [{"quantity": "the thermal resistivity that 1e20 defects per cm³ add at 300 K, in m K/kW", "methods_and_checks": ["Each value is from VASP's force constants in that method, our T-matrix for one defect, and phono3py's Boltzmann equation, with our own sum over the three lowest branches. HSE06 and PBEsol take part of their force constants from r²SCAN, so the three aren't independent. Scattering by free carriers is left out, and for dopants that give them the measured added resistivity is typically four times r²SCAN's. For other impurities r²SCAN's is typically off by a factor of 1.6, either way. Both missed our pass mark of 1.5. Defects nearly always lower the conductivity, so the tally of signs says little here."], "members": [{"member": "H", "r²SCAN": 6.56, "HSE06": 6.56, "PBEsol": 7.31}, {"member": "B", "note": "It's rough in every method, for a reason that its own record gives.", "r²SCAN": 21.0, "HSE06": 18.9, "PBEsol": 21.2}, {"member": "F", "r²SCAN": 4.07, "HSE06": 3.7, "PBEsol": 4.65}, {"member": "P", "note": "It's rough in every method, for a reason that its own record gives.", "r²SCAN": 12.9, "HSE06": 11.2, "PBEsol": 25.1}, {"member": "As", "note": "It's rough in r²SCAN, for a reason that its own record gives.", "r²SCAN": 21.0, "HSE06": 18.2, "PBEsol": 23.9}], "agreement": {"all methods": {"on_each_member's_sign": {"agree": 5, "disagree": 0}, "on_each_pair's_order": {"agree": 7, "disagree": 3}}, "HSE06 against r²SCAN": {"on_each_member's_sign": {"agree": 5, "disagree": 0}, "on_each_pair's_order": {"agree": 9, "disagree": 0, "too_close_to_tell": 1}, "mean_difference": -1.39, "mean_absolute_difference_as_percent_of_the_mean_size": 10.6, "mean_absolute_difference_in_changes_between_members_as_percent_of_their_mean_size": 15.2}, "PBEsol against r²SCAN": {"on_each_member's_sign": {"agree": 5, "disagree": 0}, "on_each_pair's_order": {"agree": 7, "disagree": 2, "too_close_to_tell": 1}, "mean_difference": 3.33, "mean_absolute_difference_as_percent_of_the_mean_size": 25.4, "mean_absolute_difference_in_changes_between_members_as_percent_of_their_mean_size": 54.5}}}, {"quantity": "the fall in the conductivity, as a mean over directions, at 300 K with 1e20 defects per cm³, in per cent", "methods_and_checks": ["Each value is from VASP's force constants in that method, our T-matrix for one defect, and phono3py's Boltzmann equation, with our own sum over the three lowest branches. HSE06 and PBEsol take part of their force constants from r²SCAN, so the three aren't independent. Scattering by free carriers is left out, and for dopants that give them the measured added resistivity is typically four times r²SCAN's. For other impurities r²SCAN's is typically off by a factor of 1.6, either way. Both missed our pass mark of 1.5. Defects nearly always lower the conductivity, so the tally of signs says little here."], "members": [{"member": "H", "r²SCAN": 27.5, "HSE06": 29.5, "PBEsol": 26.2}, {"member": "B", "note": "It's rough in every method, for a reason that its own record gives.", "r²SCAN": 54.9, "HSE06": 54.6, "PBEsol": 50.7}, {"member": "F", "r²SCAN": 19.1, "HSE06": 19.1, "PBEsol": 18.4}, {"member": "P", "note": "It's rough in every method, for a reason that its own record gives.", "r²SCAN": 42.8, "HSE06": 41.6, "PBEsol": 54.9}, {"member": "As", "note": "It's rough in r²SCAN, for a reason that its own record gives.", "r²SCAN": 54.9, "HSE06": 53.7, "PBEsol": 53.7}], "agreement": {"margin": 1.0, "all methods": {"on_each_member's_sign": {"agree": 5, "disagree": 0}, "on_each_pair's_order": {"agree": 7, "disagree": 2, "too_close_to_tell": 1}}, "HSE06 against r²SCAN": {"on_each_member's_sign": {"agree": 5, "disagree": 0}, "on_each_pair's_order": {"agree": 9, "disagree": 0, "too_close_to_tell": 1}, "mean_difference": -0.14, "mean_absolute_difference_as_percent_of_the_mean_size": 2.4, "mean_absolute_difference_in_changes_between_members_as_percent_of_their_mean_size": 7.7}, "PBEsol against r²SCAN": {"on_each_member's_sign": {"agree": 5, "disagree": 0}, "on_each_pair's_order": {"agree": 7, "disagree": 2, "too_close_to_tell": 1}, "mean_difference": 0.94, "mean_absolute_difference_as_percent_of_the_mean_size": 9.8, "mean_absolute_difference_in_changes_between_members_as_percent_of_their_mean_size": 33.5}}}]}